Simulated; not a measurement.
{"formula": "Rb2YAcSe4", "space_group": "P2/m", "property": "relaxed structure and formation energy", "method": {"name": "r²SCAN+rVV10", "program": "dft", "known_error": "On compounds with a large volume per atom in our tests, it missed measured formation enthalpies by 0.06 eV per atom and volumes by 1.7% on average."}, "notes": ["A learned potential took the relaxation's first steps, and DFT finished it. No distortion of lower symmetry was looked for, except any that an order of spins or orbitals brings, so the crystal may be unstable against one.", "The values with spin–orbit coupling rest on a further run, with no atom moved. All the others leave it out.", "The hull is built from a list of measured and predicted phases of these elements, in the same method. Most of those were relaxed by a learned potential and then loosely by DFT, which in a few left the potential's cell as it was.", "In our tests the cohesive energies of 22 transition metals missed by 0.4 eV per atom on average, and a compound carries its elements' errors in proportion.", "A label such as Rb1 counts that element's sites, in the structure's order.", "The formation energy is relative to bcc Rb, hcp Y (ferromagnetic in r²SCAN+rVV10, unlike the real metal; the moments lower that metal by about 40 meV per Y atom), fcc Ac and trigonal Se.", "Our list of phases has no other structure of this formula, so none was compared.", "Actinium has no stable isotope, so this crystal is radioactive.", "The gap in r²SCAN+rVV10 is typically 20 to 30% too narrow, by our tests.", "With spin–orbit coupling a gap in r²SCAN+rVV10 is usually too narrow, so it needn't be nearer the real one than the gap without."], "structure": {"cell": {"a": 7.621, "b": 4.389, "c": 8.305, "beta": 107.67}, "sites": [["Rb", "1a", 0, 0, 0], ["Rb", "1e", 0.5, 0.5, 0], ["Y", "1f", 0, 0.5, 0.5], ["Ac", "1g", 0.5, 0, 0.5], ["Se", "2m", 0.2171, 0, 0.7], ["Se", "2n", 0.246, 0.5, 0.2924]], "relaxed_in": "r²SCAN+rVV10", "before_relaxation": {"source": "a calculated one from the Alexandria database", "space_group": "P2/m", "cell": {"a": 7.678, "b": 4.429, "c": 8.428, "beta": 107.57}, "sites": [["Rb", "1a", 0, 0, 0], ["Rb", "1e", 0.5, 0.5, 0], ["Y", "1f", 0, 0.5, 0.5], ["Ac", "1g", 0.5, 0, 0.5], ["Se", "2m", 0.217, 0, 0.6976], ["Se", "2n", 0.2477, 0.5, 0.2953]]}}, "values": {"formation_energy_eV_per_atom": -2.045, "energy_above_hull_meV_per_atom": 23, "cohesive_energy_eV_per_atom": 4.63, "band_gap_eV": 2.47, "gap_is_direct": false, "least_direct_gap_eV": 2.48, "density_g_per_cm3": 5.04, "volume_Å3_per_atom": 33.08, "magnetic_order": "none", "formation_energy_with_spin_orbit_eV_per_atom": -2.043, "band_gap_with_spin_orbit_eV": 2.32, "least_direct_gap_with_spin_orbit_eV": 2.34, "dimensions_of_bonding": 3, "is_polar": false, "nearest_neighbours_Å": {"Y–Se": 2.91, "Ac–Se": 3.08, "Rb–Se": 3.38}, "neighbours": {"Rb1": "6 Se (2 at 3.38 and 4 at 3.39 Å) [RbSe₆ octahedron, angles 76 to 104°]", "Rb2": "6 Se (4 at 3.52 and 2 at 3.54 Å) [RbSe₆ octahedron, angles 77 to 103°]", "Y": "6 Se (2 at 2.91 and 4 at 2.94 Å) [YSe₆ octahedron, angles 83 to 97°]", "Ac": "6 Se (4 at 3.08 and 2 at 3.10 Å) [AcSe₆ octahedron, angles 83 to 97°]", "Se1": "2 Y at 2.94 Å, 1 Ac at 3.10 Å and 3 Rb (1 at 3.38 and 2 at 3.52 Å)", "Se2": "1 Y at 2.91 Å, 2 Ac at 3.08 Å and 3 Rb (2 at 3.39 and 1 at 3.54 Å)"}, "lowest_mixture_of_other_formulas": [{"formula": "RbAcSe2", "space_group": "R-3m", "share_of_atoms": 0.5, "formation_energy_eV_per_atom": -2.092, "structure_is_by_analogy": true}, {"formula": "RbYSe2", "space_group": "R-3m", "share_of_atoms": 0.5, "formation_energy_eV_per_atom": -2.043, "structure_is_by_analogy": true}], "energy_above_that_mixture_meV_per_atom": 23}, "notes_on_the_results": {"notes": ["Through its 6 Se, Y shares edges with 2 Y and 4 Ac. Through its 6 Se, Ac shares edges with 4 Y and 2 Ac. That count leaves out Rb.", "No moments survive from a start with parallel spins.", "The band gap is indirect, from Γ to the zone-boundary point k = (0.5, 0.5, −0.5). The least direct gap lies at Γ. Here k is in the reciprocal axes of the conventional cell."]}, "run_times": {"relaxation_and_ground_state": ["The learned potential PET-MAD, first guess at the structure, which DFT may not use (8 atoms): 10 s on 4 vCPUs (AMD EPYC).", "r²SCAN+rVV10 single point, 3 runs (8 atoms): from 19 s (32 k-points) to 66 s (36 k-points, spin-polarised) on 4 vCPUs (Intel Xeon), summing to 2.5 min.", "r²SCAN+rVV10 relaxation (8 atoms, 36 k-points, 5 steps): 1.7 min on 4 vCPUs (Intel Xeon).", "r²SCAN+rVV10 single point with band energies (8 atoms, 36 k-points, bands at 96 k-points): 10 s on 16 vCPUs (Intel Xeon).", "r²SCAN+rVV10 single point with band energies (8 atoms, 36 k-points, bands at 21 k-points): 26 s on 4 vCPUs (Intel Xeon).", "r²SCAN+rVV10+SOC single point with band energies, 2 runs (8 atoms, 32 k-points): 20 s (bands at 12 k-points) and 2.1 min (with a search for the band edges over many further k-points) on 16 vCPUs (AMD EPYC).", "Together these used 60 vCPU-minutes."]}}